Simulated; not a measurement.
{"formula": "CaZn2AlSi", "space_group": "I-4m2", "property": "Bader charges", "method": {"name": "r²SCAN, with Bader's analysis of the density", "program": "our DFT code", "known_error": "In our tests on over 100 crystals, our DFT code's and VASP's mean charges of an element differed by 0.01 e in the median, and by about 0.3 e at most, in perchlorates, where our DFT code's match a calculation with all the electrons."}, "notes": ["A Bader charge is not an oxidation state: in a salt it's usually smaller, and in an alloy it also counts how the atoms share the space.", "Our own script averages the atoms' charges, and gives any maximum of the density on a bond between two like atoms of a non-metal or metalloid to those atoms.", "Electrons between the atoms, as in an electride, count as an atom's unless the density has a maximum there."], "values": {"mean_charges_e": {"Ca": 1.38, "Zn": -0.76, "Al": 1.03, "Si": -0.89}, "mean_basin_volumes_Å3": {"Ca": 13.9, "Zn": 20.4, "Al": 12.7, "Si": 23.2}}, "structure": {"cell": {"a": 4.015, "c": 11.243}, "sites": [["Ca", "2a", 0, 0, 0], ["Zn", "4e", 0, 0, 0.3913], ["Al", "2c", 0, 0.5, 0.25], ["Si", "2d", 0, 0.5, 0.75]], "relaxed_in": "r²SCAN", "starting_structure": "a calculated one from the Open Quantum Materials Database"}, "ground_state": {"method": "r²SCAN", "program": "our DFT code", "energy_above_hull_meV_per_atom": 75, "magnetic_order": "none"}, "notes_on_the_results": {"notes": ["The remaining notes are on the crystal's structure and ground state.", "The crystal lies 75 meV per atom above another structure of this formula, one from Alexandria in space group Imm2."]}, "run_times": {"this_property": ["Our DFT code, r²SCAN single point with Bader charges (5 atoms, 972 k-points): 16 s on 4 vCPUs (Intel Xeon)."]}}